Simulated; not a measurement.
{"reaction": "GeCl3(OtBu) → GeCl3(OH) + Me2C=CH2", "what": "Loss of an alkene from OtBu in (tert-butoxy)trichlorogermane, in the gas", "ligands": {"OtBu": "tert-butoxo", "OH": "hydroxo"}, "about": "Each species is calculated as one uncharged molecule in vacuum, in its lowest form found, whatever its form in a real solid, liquid or vapour. Molecules are chosen to fill series, and some have never been made.", "series": ["Loss of an alkene from OtBu in MCl3(OtBu), in the gas", "Loss of an alkene from X in GeCl3X, in the gas", "Loss of an alkene from OtBu in Ge(OtBu)Z3, in the gas"], "method": {"program": "The DFT code, in Gaussian basis sets, with all electrons and scalar relativity (X2C).", "structures": "Shapes, conformers and spins were searched with the learned potential OrbMol-v2. The lowest few of each spin were then relaxed in PBE0-D3(BJ), which also gave the harmonic vibrations. That used x2c-TZVPPall on C and H, and the energies' basis on other atoms.", "energies": "Single points on those structures, each with a search for lower electronic states, in x2c-TZVPPall (quadruple zeta from K on) with added diffuse functions, and with no counterpoise correction. Open shells are unrestricted, and so is a singlet where that lowers it. Each species has the spin that is lowest in ωB97M-V, which is the main method. ωB97M(2) is a double hybrid.", "CCSD(T)": "On restricted Hartree–Fock orbitals, in x2c-TZVPPall, plus MP2's change on going to x2c-QZVPPall with added diffuse functions. Hf to Hg instead have cc-pwCVTZ-PP and cc-pwCVQZ-PP, with core potentials. The valence is correlated, with any shells just under it, and the rest is frozen. It isn't extrapolated to a complete basis.", "thermal_terms": "An ideal gas at 1 bar, of rigid rotors with PBE0-D3(BJ)'s unscaled harmonic vibrations. The entropy of modes under about 100 cm⁻¹ is damped by Grimme's formula. Only one conformer counts, so entropies and free energies of floppy molecules are rough. All the methods share these terms, and the spin–orbit shift.", "charges_and_bond_orders": "Intrinsic charges and spin populations come from the DFT code's own form of intrinsic atomic orbitals, and bond orders are Wiberg–Mayer indices in similar orbitals.", "spin_orbit_coupling": "Only degenerate radicals' first-order lowering is counted, from their PBE0 orbitals, or for a free atom from the DFT code's built-in PBE atom."}, "check_against_measurements": "This kind of step is unchecked, as the check had no such case. On 16 measured enthalpies of reductive elimination (of H2, CH4, SiH4 or a halogen, mostly from groups 13 and 14), ωB97M-V is off by a mean of 11 kJ/mol (3.7%), and passes the marks that were set beforehand.", "check_of_the_search": "Of 139 random reactions that were searched again, with 2.5 times the effort and other random starts, 0 of 263 species and 2 of 32 saddles came out over 4 kJ/mol lower. The largest fall in a barrier was 41 kJ/mol (13%). The reaction enthalpies moved by a mean of 0.1 kJ/mol (0.04%). That leaves out 1 whose repeat hadn't ended.", "products_less_reactants": {"enthalpy_at_298_K_kJ_per_mol": {"ωB97M-V": 65.6, "PBE0-D3(BJ)": 68.6, "r²SCAN-D4": 65.6, "ωB97M(2)": 68.3, "CCSD(T)": 64.5}, "agreement": "The 5 values agree on its sign. They span 4 kJ/mol, or 6% of ωB97M-V's.", "its_parts_kJ_per_mol": {"ωB97M-V electronic energy": 75.4, "spin–orbit shift": 0.0, "PBE0-D3(BJ) zero-point energy": -12.4, "heating to 298 K": 2.7}, "PBE0-D3(BJ)_entropy_at_298_K_J_per_mol_K": 191, "ωB97M-V_Gibbs_energy_at_1_bar_kJ_per_mol": {"298 K": 9, "500 K": -31, "700 K": -71}, "D3(BJ)_dispersion's_part_of_PBE0's_value_kJ_per_mol": 18.0}, "barrier": {"path": "One step, in the reactant's spin, in which a hydrogen moves from the alkyl group's second carbon to the ligand's donor atom, whose bond to that group breaks. No other mechanism was searched, and one may be faster.", "search": "It's the lowest found in 16 tries with the learned potential OrbMol-v2, refined in PBE0-D3(BJ). Only the potential's own saddle, which lies close by, was followed downhill to both sides.", "check_against_measurements": "This kind of step is unchecked, as the check had no such case. A check on 9 measured activation energies (of β-hydride elimination from alkyls of B, Al and Ga, and of the decay of SiH4, Si2H6 and GeH4) missed its marks, as only 5 gave a saddle in PBE0. With ωB97M-V added for such saddles, 9 of the same cases give one, and ωB97M-V is off by a mean of 10 kJ/mol (6.3%), and most on Si2H6, whose saddle lies under its products. Its changes between like molecules are 83% off, and too few are clear for a verdict.", "from_the_separate_reactants_to_the_saddle_without_tunnelling": {"enthalpy_at_298_K_kJ_per_mol": {"ωB97M-V": 197.4, "PBE0-D3(BJ)": 190.0, "r²SCAN-D4": 173.3, "ωB97M(2)": 199.9, "CCSD(T)": 207.6}, "agreement": "The 5 values agree on its sign. They span 34 kJ/mol, or 17% of ωB97M-V's.", "its_parts_kJ_per_mol": {"ωB97M-V electronic energy": 214.5, "spin–orbit shift": 0.0, "PBE0-D3(BJ) zero-point energy": -19.0, "heating to 298 K": 1.9}, "PBE0-D3(BJ)_entropy_at_298_K_J_per_mol_K": 18, "ωB97M-V_Gibbs_energy_at_1_bar_kJ_per_mol": {"298 K": 192, "500 K": 189, "700 K": 187}, "D3(BJ)_dispersion's_part_of_PBE0's_value_kJ_per_mol": 1.4}, "saddle_in_PBE0-D3(BJ)": {"imaginary_wavenumber_cm⁻¹": 963, "breaking": [{"bond": "C–H", "length_Å": 1.209, "order": 0.57}, {"bond": "O–C", "length_Å": 2.32, "order": 0.17}], "forming": [{"bond": "O–H", "length_Å": 1.511, "order": 0.19}], "moving_hydrogen's_intrinsic_charge_e": 0.33, "centre's_intrinsic_charge_e": 1.18, "atoms_Å": "Ge 0.000 0.000 0.000; Cl 1.040 -0.928 -1.646; Cl -1.761 0.887 -0.878; Cl -0.668 -1.590 1.260; C 1.449 2.940 -1.539; C 1.765 3.173 -0.118; C 2.981 2.709 0.426; C 0.856 4.017 0.677; O 0.928 1.191 0.750; H 1.784 3.836 -2.081; H 0.380 2.827 -1.708; H 1.990 2.086 -1.942; H 2.339 1.729 0.724; H 3.325 3.168 1.347; H 3.750 2.392 -0.272; H 1.015 3.884 1.745; H -0.186 3.836 0.424; H 1.095 5.059 0.423"}}, "rates": {"method": "Transition-state theory for this one path, with no tunnelling or recrossing. It's capped where the step or its reverse would outrun the collisions of hard spheres 5 Å across. It's the forward rate alone, in the high-pressure limit, so a small molecule at a reactor's pressure can be far slower, and a surface far faster. The rates aren't checked against measurements, and an error of 10 kJ/mol changes one 8-fold at 300 °C. The methods share their entropies, whose error can be tenfold too, and isn't in the spread.", "200 °C": {"log10_of_the_rate_per_s": {"ωB97M-V": -7.9, "PBE0-D3(BJ)": -7.1, "r²SCAN-D4": -5.3, "ωB97M(2)": -8.2, "CCSD(T)": -9.1}, "spread_across_methods_in_powers_of_ten": 3.8, "in_ωB97M-V": {"set_by": "the saddle", "ΔH_kJ_per_mol": 198, "log10_of_the_prefactor_of_exp(−ΔH/RT)_per_s": 13.9}}, "300 °C": {"log10_of_the_rate_per_s": {"ωB97M-V": -4.1, "PBE0-D3(BJ)": -3.4, "r²SCAN-D4": -1.9, "ωB97M(2)": -4.3, "CCSD(T)": -5.0}, "spread_across_methods_in_powers_of_ten": 3.1, "in_ωB97M-V": {"set_by": "the saddle", "ΔH_kJ_per_mol": 198, "log10_of_the_prefactor_of_exp(−ΔH/RT)_per_s": 13.9}}, "400 °C": {"log10_of_the_rate_per_s": {"ωB97M-V": -1.4, "PBE0-D3(BJ)": -0.8, "r²SCAN-D4": 0.5, "ωB97M(2)": -1.6, "CCSD(T)": -2.2}, "spread_across_methods_in_powers_of_ten": 2.7, "in_ωB97M-V": {"set_by": "the saddle", "ΔH_kJ_per_mol": 198, "log10_of_the_prefactor_of_exp(−ΔH/RT)_per_s": 14.0}}}, "species": [{"species": "GeCl3(OtBu)", "name": "(tert-butoxy)trichlorogermane", "formula": "C4H9Cl3GeO", "spin": "singlet", "starts_relaxed": {"by the learned potential": 24, "by DFT, until clearly higher": 3}, "in_PBE0-D3(BJ)": {"bonds_to_the_centre": [{"ligand": "Cl", "count": 1, "distances_Å": {"Ge–Cl": 2.113}, "bond_order": 0.91, "relaxed_force_constant_N_per_m": 276, "ligand's_intrinsic_charge_e": -0.27}, {"ligand": "Cl", "count": 2, "distances_Å": {"Ge–Cl": 2.126}, "bond_order": 0.87, "relaxed_force_constant_N_per_m": 258, "ligand's_intrinsic_charge_e": -0.29}, {"ligand": "OtBu", "count": 1, "distances_Å": {"Ge–O": 1.729}, "bond_order": 0.84, "relaxed_force_constant_N_per_m": 431, "ligand's_intrinsic_charge_e": -0.34}], "angles_degrees": {"Cl–Ge–Cl": [107, 108, 109], "Cl–Ge–O": [105, 112, 114]}, "centre's_charge_e": {"intrinsic": 1.19, "Bader": 2.13}, "dipole_moment_D": 2.62, "highest_filled_level_eV": -8.64, "orbital_gap_eV": 6.88, "zero_point_energy_kJ_per_mol": 342.8, "entropy_at_298_K_J_per_mol_K": 470, "strongest_harmonic_infrared_bands_[cm⁻¹,km/mol]": [[438, 89], [453, 85], [986, 230], [1207, 135], [3145, 66]], "atoms_Å": "Ge 0.000 0.000 0.000; Cl 1.943 -0.384 0.736; Cl -0.110 2.043 -0.579; Cl -0.326 -1.179 -1.744; C -3.148 0.386 0.292; C -2.493 -0.561 1.281; C -2.943 -0.250 2.697; C -2.778 -2.010 0.929; O -1.058 -0.372 1.316; H -2.823 0.183 -0.732; H -4.231 0.258 0.320; H -2.919 1.424 0.534; H -2.442 -0.909 3.406; H -4.021 -0.392 2.790; H -2.703 0.782 2.954; H -2.260 -2.674 1.622; H -2.450 -2.241 -0.085; H -3.850 -2.210 0.994"}}, {"species": "GeCl3(OH)", "name": "trichloro(hydroxy)germane", "formula": "HCl3GeO", "spin": "singlet", "starts_relaxed": {"by the learned potential": 24, "by DFT, until clearly higher": 3}, "in_PBE0-D3(BJ)": {"bonds_to_the_centre": [{"ligand": "Cl", "count": 1, "distances_Å": {"Ge–Cl": 2.105}, "bond_order": 0.92, "relaxed_force_constant_N_per_m": 287, "ligand's_intrinsic_charge_e": -0.26}, {"ligand": "Cl", "count": 2, "distances_Å": {"Ge–Cl": 2.121}, "bond_order": 0.88, "relaxed_force_constant_N_per_m": 264, "ligand's_intrinsic_charge_e": -0.28}, {"ligand": "OH", "count": 1, "distances_Å": {"Ge–O": 1.742}, "bond_order": 0.82, "relaxed_force_constant_N_per_m": 434, "ligand's_intrinsic_charge_e": -0.38}], "angles_degrees": {"Cl–Ge–Cl": [108, 110], "Cl–Ge–O": [106, 111]}, "centre's_charge_e": {"intrinsic": 1.21, "Bader": 2.13}, "dipole_moment_D": 1.37, "highest_filled_level_eV": -9.52, "orbital_gap_eV": 7.53, "zero_point_energy_kJ_per_mol": 47.1, "entropy_at_298_K_J_per_mol_K": 371, "strongest_harmonic_infrared_bands_[cm⁻¹,km/mol]": [[448, 104], [461, 87], [746, 97], [950, 95], [3881, 109]], "atoms_Å": "Ge 0.000 0.000 0.000; Cl 0.570 -1.865 -0.791; Cl -0.659 1.290 -1.550; Cl 1.643 0.924 0.972; O -1.287 -0.326 1.127; H -1.623 0.471 1.546"}}, {"species": "Me2C=CH2", "name": "isobutene", "formula": "C4H8", "smiles": "C=C(C)C", "spin": "singlet"}], "run_times": ["search over shapes, conformers and spins, with the learned potential OrbMol-v2, 3 runs (6 to 18 atoms): 18 to 101 s each on 4 vCPUs (AMD EPYC, Intel Xeon).", "PBE0-D3(BJ) relaxations and vibrations, in the DFT code (18 atoms): 335 s on 8 vCPUs (AMD EPYC).", "single points in four functionals, with PBE0's charges and bond orders, in the DFT code, 2 runs (18 atoms): 145 to 158 s each on 8 vCPUs (AMD EPYC).", "PBE0-D3(BJ) relaxations and vibrations, in the DFT code, 2 runs (6 to 12 atoms): 16 to 241 s each on 4 vCPUs (AMD EPYC).", "single points in four functionals, with PBE0's charges and bond orders, in the DFT code, 2 runs (6 to 12 atoms): 53 to 81 s each on 4 vCPUs (AMD EPYC).", "CCSD(T) in a triple-zeta basis, and MP2 in a quadruple-zeta one, in the DFT code, 2 runs (18 atoms): 385 to 392 s each on 32 vCPUs (AMD EPYC).", "CCSD(T) in a triple-zeta basis, and MP2 in a quadruple-zeta one, in the DFT code, 2 runs (6 to 12 atoms): 16 to 40 s each on 8 vCPUs (AMD EPYC).", "search for the saddle point, with the learned potential OrbMol-v2 (18 atoms): 268 s on 4 vCPUs (AMD EPYC).", "PBE0-D3(BJ) saddle search and vibrations, in the DFT code (18 atoms): 279 s on 8 vCPUs (AMD EPYC)."]}